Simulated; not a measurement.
{"formula": "C12H12N2S2", "space_group": "P2_1", "property": "effective masses", "method": {"name": "r²SCAN+rVV10 without spin–orbit coupling or phonons, as the bare bands' conductivity masses, averaged over each edge's carriers at 300 K", "program": "The DFT code and BoltzTraP2 26.3.1"}, "notes": ["A carrier's mass is the harmonic mean over directions.", "The distance to the next band is the least at one k-point, among the states within 0.1 eV of the edge.", "Coordinates of k are in the reciprocal axes of the conventional cell.", "The remaining notes are on the crystal's structure and ground state.", "In a crystal of molecules, the gap in r²SCAN+rVV10 was typically 35 to 45% narrower than by G₀W₀ in our tests."], "values": {"electron_mass_mₑ": 8.1, "electron_masses_by_direction_mₑ": {"at 4° from a": 5.7, "at 4° from the normal to the ab plane": 9.8, "along b": 11}, "electron_density_of_states_mass_mₑ": 7.8, "effective_density_of_conduction_states_at_300_K_per_cm3": 5.5e+20, "conduction_bottom_at": "zone-boundary point k = (0, 0, 0.5)", "distance_to_the_next_conduction_band_eV": 0.0, "hole_mass_mₑ": 4.0, "hole_masses_by_direction_mₑ": {"along b": 2.9, "at 14° from the normal to the ab plane": 3.4, "at 14° from a": 8.2}, "hole_density_of_states_mass_mₑ": 3.9, "effective_density_of_valence_states_at_300_K_per_cm3": 1.9e+20, "valence_top_at": "zone-boundary point k = (0.5, 0, 0)", "distance_to_the_next_valence_band_eV": 0.1}, "structure": {"cell": {"a": 6.418, "b": 7.087, "c": 12.826, "beta": 100.44}, "sites": [["C", "2a", 0.0017, 0, 0.4037], ["C", "2a", 0.0474, 0.5801, 0.2321], ["C", "2a", 0.0892, 0.0229, 0.8644], ["C", "2a", 0.1462, 0.9666, 0.5018], ["C", "2a", 0.1634, 0.5754, 0.7807], ["C", "2a", 0.2155, 0.4777, 0.6154], ["C", "2a", 0.2398, 0.8726, 0.035], ["C", "2a", 0.3068, 0.0377, 0.889], ["C", "2a", 0.3096, 0.5213, 0.7209], ["C", "2a", 0.3926, 0.9519, 0.9867], ["C", "2a", 0.3718, 0.6079, 0.3476], ["C", "2a", 0.4757, 0.9469, 0.6125], ["H", "2a", -0.0329, 0.6407, 0.2933], ["H", "2a", 0.0732, 0.9104, 0.5668], ["H", "2a", 0.1909, 0.6187, 0.8628], ["H", "2a", 0.2605, 0.7951, 0.1088], ["H", "2a", 0.3036, 0.4336, 0.5552], ["H", "2a", 0.2743, 0.6431, 0.407], ["H", "2a", 0.4012, 0.1038, 0.8373], ["H", "2a", 0.3826, 0.9098, 0.6736], ["H", "2a", 0.4314, 0.3213, 0.4], ["H", "2a", 0.4781, 0.517, 0.7514], ["H", "2a", 0.4659, 0.7335, 0.3377], ["H", "2a", 0.4399, 0.4451, 0.981], ["N", "2a", 0.2478, 0.5579, 0.2461], ["N", "2a", 0.345, 0.9956, 0.5123], ["S", "2a", 0.0091, 0.4012, 0.0381], ["S", "2a", 0.0889, 0.0751, 0.2907]], "relaxed_in": "r²SCAN+rVV10", "starting_structure": "a measured one from the Crystallography Open Database"}, "ground_state": {"method": "r²SCAN+rVV10", "program": "dft", "energy_above_hull_meV_per_atom": 241, "magnetic_order": "none"}, "notes_on_the_results": {"notes": ["The remaining notes are on the crystal's structure and ground state.", "Its volume ends 7% smaller than in the measured structure from which it began. The calculation leaves out thermal and zero-point expansion."], "on_the_method": {"known_error": "We have no test on crystals of molecules or on bands as narrow as its electrons' and holes', whose masses depend strongly on the functional, and whose real carriers often hop as small polarons."}}, "run_times": {"this_property": ["r²SCAN+rVV10 single point with band energies, 6 runs (56 atoms, 24 k-points): from 12 s (bands at 2 k-points) to 1.9 min (bands at 320 k-points) on 16 vCPUs, summing to 5.4 min.", "BoltzTraP2, band interpolation and Boltzmann transport (56 atoms, 8 bands, 341 irreducible k-points): 4 s on 4 vCPUs (AMD EPYC).", "Together these used 86 vCPU-minutes."]}}